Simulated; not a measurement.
{"formula": "Cu2O", "space_group": "Pn-3m", "property": "a dopant's or impurity's charge states, levels and formation energy", "of": {"defect": "Rh on Cu's site"}, "series": ["Guests on Cu's site in Cu2O (Pn-3m)", "Rh on Cu's site in different crystals"], "results": {"r²SCAN": {"method": {"name": "r²SCAN supercell at one k-point, searched from several starting structures in PBEsol, corrected for its size, and set against HSE06's band edges, with the energies of the states that are stable or nearly so from a larger supercell of 120 atoms", "program": "VASP 6.6.1 for the supercells and the alignment of the band edges, and our DFT code for the host's permittivities, gap in HSE06 and competing phases, with our own scripts for the search, the relaxations and the size correction", "known_error": "As it's run here, against 33 measured levels of 4d and 5d metals on a site (21 in Si or Ge), this method was 0.18 eV off on average, or 14% of the gap (35% at worst), and mostly too high, where guessing mid-gap is 26% off. Any that it didn't find in the gap (5) count as at its edge. That passed our mark. The tests of the method as it's run here weren't blind: the calculation, and our rules for which values count, were refined after results on those cases had been seen, though nothing was fitted to them. Formation energies were checked only for 8 interstitial 3d metals in Si, and were 0.43 eV (16%) from measured ones on average, and mostly too low.", "formation_energies": "They are VASP's, all lowered by 0.03 eV, which is our DFT code's difference from it on single points at a charge of 0, each with its own elements. That is because VASP's PAW files here are lighter."}, "values": {"host_band_gap_in_HSE06_eV": 2.03, "stable_charges": [1, 0, -1], "transition_levels": [{"charges": "+1/0", "above_valence_band_eV": 0.82, "below_conduction_band_eV": 1.21}, {"charges": "0/-1", "above_valence_band_eV": 1.65, "below_conduction_band_eV": 0.39}], "formation_energy_with_fermi_level_at_valence_band_top_eV": {"+1": 0.47, "0": 1.29, "-1": 2.94, "-2": 5.35}, "formation_energy_with_fermi_level_in_mid_gap_eV": 1.29, "growth_for_these_energies": {"favours_the_defect": "most", "chemical_potentials_from_elements_at_0_K_eV": {"Rh": -0.08, "Cu": 0.0}, "in_equilibrium_with": ["the phases into which the crystal would decompose, in its place", "solid CuO from the Materials Project", "solid CuRhO₂ from the Materials Project"]}, "unpaired_electrons": {"+1": 1, "0": null, "-1": 1}, "capture_of_a_carrier": {"charge_before": 1, "captures": "electron", "zero_phonon_line_eV": 1.21, "relaxation_energy_eV": 0.09, "mean_phonon_energy_meV": null, "huang_rhys_factor": null, "classical_barrier_to_nonradiative_capture_eV": null, "emission_peak_if_radiative_eV": 1.13, "emission_width_at_300_K_eV": 0.16}}, "bader_charges": {"method": "Bader's partition of r²SCAN's density in our DFT code, on VASP's structures and spins, in units of e. They are usually much smaller than formal charges.", "by_the_cell's_charge": {"+1": {"guest": 0.35, "atom_that_it_replaces": 0.57, "nearest_neighbours": [{"element": "O", "count": 2, "mean_charge": -1.08, "in_the_perfect_crystal": -1.15}]}, "0": {"guest": 0.17, "atom_that_it_replaces": 0.57, "nearest_neighbours": [{"element": "O", "count": 2, "mean_charge": -1.1, "in_the_perfect_crystal": -1.15}]}, "−1": {"guest": 0.0, "atom_that_it_replaces": 0.57, "nearest_neighbours": [{"element": "O", "count": 2, "mean_charge": -1.12, "in_the_perfect_crystal": -1.15}]}}}, "second_code": {"method": "Our DFT code repeated the stable states in r²SCAN as single points on VASP's structures and spins, with its own PAW files and its own energies of the elements. It then searched each for a lower electronic state, with the spin free and the atoms held. The structures, the band edges, any change in a larger supercell and any hydrogen-like estimate are taken from the first calculation, so those aren't checked.", "levels_above_valence_band": {"(+1/0)": {"VASP_eV": 0.82, "dft_eV": 0.81, "difference_as_percent_of_the_gap": -0.3}, "(0/−1)": {"VASP_eV": 1.65, "dft_eV": 1.64, "difference_as_percent_of_the_gap": -0.3}}, "formation_energy_from_the_elements_in_mid_gap": {"VASP_eV": 1.24, "dft_eV": 1.22, "difference_as_percent": -2.1}, "search_by_charge": {"+1": "It found no state more than 0.05 eV lower.", "0": "It found no state more than 0.05 eV lower.", "−1": "It found no state more than 0.05 eV lower."}}, "g0w0": {"method": "Our DFT code ran G₀W₀ from r²SCAN, without spin–orbit coupling, on the host's own cell, with a k-mesh of 4×4×4, and on the defect's closed shells, with the supercell's 54 sites and one k-point. A closed shell's quasiparticle gives the level with the atoms held, and our own code corrects that for the cell's size, taking its charge as a point. VASP's energy of the relaxation that follows is added where an electron leaves, and subtracted where one arrives. A level that takes several electrons at once is the mean of its steps. These levels weren't converged in the cell's size or checked against measurements, and a d or f level can depend strongly on the functional from which G₀W₀ starts.", "host's_gap_eV": 1.7, "levels": {"(+1/0)": {"r²SCAN's_level_as_percent_of_HSE06's_gap": 40, "G₀W₀'s_level_above_its_valence_band_eV": 0.48, "as_percent_of_its_gap": 28, "steps": [{"from_charge": 0, "to_charge": 1, "G₀W₀'s_level_with_the_atoms_held_eV": 0.4, "r²SCAN's_relaxation_energy_eV": 0.1, "change_in_a_larger_supercell_eV": -0.02}]}, "(0/−1)": {"r²SCAN's_level_as_percent_of_HSE06's_gap": 81, "G₀W₀'s_level_above_its_valence_band_eV": 1.3, "as_percent_of_its_gap": 76, "steps": [{"from_charge": 0, "to_charge": -1, "G₀W₀'s_level_with_the_atoms_held_eV": 1.4, "r²SCAN's_relaxation_energy_eV": 0.05, "change_in_a_larger_supercell_eV": -0.05}]}}}}, "HSE06": {"method": {"name": "HSE06 supercell at one k-point, with the atoms relaxed from where r²SCAN left them after a search in PBEsol, and corrected for its size, with r²SCAN's changes of energy in a larger supercell of 120 atoms", "program": "Our DFT code, after the semilocal runs in VASP 6.6.1, with our own scripts for the search, the relaxations and the size correction", "known_error": "As it's run here, against 33 measured levels of 4d and 5d metals on a site (21 in Si or Ge), this method was 0.12 eV off on average, or 10% of the gap (32% at worst), and mostly too high, where guessing mid-gap is 26% off. Any that it didn't find in the gap (6) count as at its edge. That passed our mark. The tests of the method as it's run here weren't blind: the calculation, and our rules for which values count, were refined after results on those cases had been seen, though nothing was fitted to them."}, "values": {"host_band_gap_eV": 2.03, "stable_charges": [1, 0, -1], "transition_levels": [{"charges": "+1/0", "above_valence_band_eV": 0.43, "below_conduction_band_eV": 1.6}, {"charges": "0/-1", "above_valence_band_eV": 1.52, "below_conduction_band_eV": 0.51}], "capture_of_a_carrier": {"charge_before": -1, "captures": "hole", "zero_phonon_line_eV": 1.52, "relaxation_energy_eV": 0.1, "mean_phonon_energy_meV": null, "huang_rhys_factor": null, "classical_barrier_to_nonradiative_capture_eV": null, "emission_peak_if_radiative_eV": 1.42, "emission_width_at_300_K_eV": 0.17}}}, "DD-RSH-CAM": {"method": {"name": "DD-RSH-CAM supercell at one k-point, with the atoms relaxed from where r²SCAN left them after a search in PBEsol, and corrected for its size, with r²SCAN's changes of energy in a larger supercell of 120 atoms", "program": "Our DFT code, after the semilocal runs in VASP 6.6.1, with our own scripts for the search, the relaxations and the size correction", "known_error": "As it's run here, against 31 measured levels of 4d and 5d metals on a site (21 in Si or Ge), this method was 0.17 eV off on average, or 13% of the gap (32% at worst), and mostly too high, where guessing mid-gap is 25% off. Any that it didn't find in the gap (6) count as at its edge. That passed our mark. It gave no value for 2 more. The tests of the method as it's run here weren't blind: the calculation, and our rules for which values count, were refined after results on those cases had been seen, though nothing was fitted to them."}, "values": {"host_band_gap_eV": 2.34, "stable_charges": null, "transition_levels": [{"charges": "+1/0", "above_valence_band_eV": null, "below_conduction_band_eV": null}, {"charges": "0/-1", "above_valence_band_eV": null, "below_conduction_band_eV": null}]}}}, "formation_energy_from_the_elements_in_mid_gap": {"about": "The guest comes from its element at 0 K, and any atom that it replaces returns to its own, so no compound limits their chemical potentials. The Fermi level is in the middle of HSE06's gap, and each method has its own lowest charge there. The elements have r²SCAN's structures and magnetic orders in each method, but for weak moments and moves worth under 0.05 eV, and any change that r²SCAN found in a larger supercell is added in each. Unless it's noted otherwise, the r²SCAN and rev-vdW-DF2 values are VASP's, shifted by our DFT code's difference from it on single points in r²SCAN. The HSE06 value comes from the same code and supercells as its levels, with no dispersion forces. The rev-vdW-DF2 value comes from single points in VASP on r²SCAN's structures and spins, at each charge within 0.5 eV of the lowest in r²SCAN. HSE06's and rev-vdW-DF2's formation energies haven't been checked against measurements. HSE06's value rests on elemental Rh, and a hybrid is poorly suited to a metal with partly filled d bands.", "r²SCAN": {"program": "VASP, shifted towards our DFT code", "charge": 0, "energy_eV": 1.22}, "HSE06": {"program": "our DFT code", "charge": 0, "energy_eV": 1.22, "by_charge_with_fermi_level_at_valence_band_top_eV": {"+1": 0.8, "0": 1.22, "−1": 2.74}}, "rev-vdW-DF2": {"program": "VASP, shifted towards our DFT code", "charge": 0, "energy_eV": 1.44}, "agreement": {"on_the_sign": "they agree", "spread_eV": 0.22, "spread_as_percent_of_the_mean_size": 17}}, "explaining_quantities": {"about": "These are for the first supercell, and the charges that came out stable, except those whose energy is only an estimate. Each functional relaxes from the last one's structure, and stops once it's predicted to gain under 8 meV more (16 in r²SCAN, after its first step), so distances may be a few hundredths of an Å off its own minimum, or still the last one's. One k-point can split bonds that should be equal, by as much as 6% for a soft centre in a narrow gap, and so a splitting of that size doesn't show a real distortion. A guest's move off its site may be false too. Orbitals are Kohn–Sham ones at the supercell's one k-point, which misses the band edges, and count from that functional's own valence-band top with no correction for the cell's charge, so they aren't transition levels. The nearest atoms needn't all be bonded.", "host_band_edges_on_r²SCAN's_structure_with_the_mean_potentials_aligned": {"r²SCAN": {"valence_band_top_eV": 0.0, "conduction_band_bottom_eV": 0.79}, "HSE06": {"valence_band_top_eV": -0.82, "conduction_band_bottom_eV": 1.21}}, "host_static_permittivity_in_r²SCAN_principal_values": [9.2, 9.2, 9.2], "r²SCAN": {"moments_and_shares": "within VASP's atomic spheres", "nearest_atoms_of_the_replaced_atom_Å": {"O": [1.84, 1.84]}, "by_charge": {"+1": {"nearest_atoms_Å": {"O": [1.99, 1.99]}, "guest_off_its_site_Å": 0.01, "largest_move_of_a_host_atom_Å": 0.2, "the_cell's_moment_μB": 1, "moment_on_the_guest_μB": 0.59, "highest_filled_orbital": {"eV": -0.17, "percent_on_the_guest": 3}, "lowest_empty_orbital": {"eV": 0.17, "percent_on_the_guest": 51}}, "0": {"is_settled": false, "nearest_atoms_Å": {"O": [2.06, 2.06]}, "guest_off_its_site_Å": 0.0, "largest_move_of_a_host_atom_Å": 0.23, "the_cell's_moment_μB": 0, "highest_filled_orbital": {"eV": 0.2, "percent_on_the_guest": 54}, "lowest_empty_orbital": {"eV": 0.67, "percent_on_the_guest": 27}}, "-1": {"nearest_atoms_Å": {"O": [2.07, 2.07]}, "guest_off_its_site_Å": 0.0, "largest_move_of_a_host_atom_Å": 0.24, "the_cell's_moment_μB": 1, "moment_on_the_guest_μB": 0.31, "highest_filled_orbital": {"eV": 0.68, "percent_on_the_guest": 26}, "lowest_empty_orbital": {"eV": 1.01, "percent_on_the_guest": 20}}}}, "HSE06": {"moments_and_shares": "Hirshfeld's and Voronoi's, in our DFT code", "nearest_atoms_of_the_replaced_atom_Å": {"O": [1.84, 1.84]}, "by_charge": {"+1": {"nearest_atoms_Å": {"O": [1.96, 1.96]}, "guest_off_its_site_Å": 0.0, "largest_move_of_a_host_atom_Å": 0.17, "the_cell's_moment_μB": 1, "moment_on_the_guest_μB": 0.73, "highest_filled_orbital": {"eV": -0.19, "percent_on_the_guest": 2}, "lowest_empty_orbital": {"eV": 1.02, "percent_on_the_guest": 31}}, "0": {"nearest_atoms_Å": {"O": [2.02, 2.02]}, "guest_off_its_site_Å": 0.0, "largest_move_of_a_host_atom_Å": 0.2, "the_cell's_moment_μB": 0, "highest_filled_orbital": {"eV": 0.18, "percent_on_the_guest": 42}, "lowest_empty_orbital": {"eV": 1.69, "percent_on_the_guest": 30}}, "-1": {"nearest_atoms_Å": {"O": [2.06, 2.05]}, "guest_off_its_site_Å": 0.0, "largest_move_of_a_host_atom_Å": 0.22, "the_cell's_moment_μB": 1, "moment_on_the_guest_μB": 0.37, "highest_filled_orbital": {"eV": 1.05, "percent_on_the_guest": 30}, "lowest_empty_orbital": {"eV": 2.23, "percent_on_the_guest": 23}}}}, "DD-RSH-CAM": {"moments_and_shares": "Hirshfeld's and Voronoi's, in our DFT code", "nearest_atoms_of_the_replaced_atom_Å": {"O": [1.84, 1.84]}, "by_charge": {"+2": {"is_settled": false, "nearest_atoms_Å": {"O": [2.02, 2.03]}, "guest_off_its_site_Å": 0.13, "largest_move_of_a_host_atom_Å": 0.24, "the_cell's_moment_μB": 2, "moment_on_the_guest_μB": 0.4, "highest_filled_orbital": {"eV": 1.17, "percent_on_the_guest": 5}, "lowest_empty_orbital": {"eV": 2.39, "percent_on_the_guest": 27}}, "+1": {"is_settled": false, "nearest_atoms_Å": {"O": [1.99, 1.99]}, "guest_off_its_site_Å": 0.14, "largest_move_of_a_host_atom_Å": 0.19, "the_cell's_moment_μB": 3, "moment_on_the_guest_μB": 1.29, "highest_filled_orbital": {"eV": 0.91, "percent_on_the_guest": 9}, "lowest_empty_orbital": {"eV": 2.29, "percent_on_the_guest": 9}}, "0": {"is_settled": false, "nearest_atoms_Å": {"O": [1.99, 1.99]}, "guest_off_its_site_Å": 0.0, "largest_move_of_a_host_atom_Å": 0.16, "the_cell's_moment_μB": 2, "moment_on_the_guest_μB": 1.26, "highest_filled_orbital": {"eV": 0.86, "percent_on_the_guest": 16}, "lowest_empty_orbital": {"eV": 2.92, "percent_on_the_guest": 30}}, "-1": {"is_settled": false, "nearest_atoms_Å": {"O": [2.05, 2.05]}, "guest_off_its_site_Å": 0.0, "largest_move_of_a_host_atom_Å": 0.21, "the_cell's_moment_μB": 1, "moment_on_the_guest_μB": 0.31, "highest_filled_orbital": {"eV": 1.29, "percent_on_the_guest": 39}, "lowest_empty_orbital": {"eV": 3.24, "percent_on_the_guest": 2}}}}}, "structure": {"host": {"relaxed_in": "r²SCAN", "relaxed_by": "our DFT code", "origin_choice": 2, "cell": {"a": 4.247}, "sites": [["Cu", "4b", 0, 0, 0], ["O", "2a", 0.25, 0.25, 0.25]], "starting_structure": "a measured one from the Crystallography Open Database"}, "defect_in_r²SCAN": {"supercell_vectors_Å": [[0.0, -4.247, -8.493], [-8.493, 0.0, 4.247], [-4.247, 8.493, 0.0]], "the_16_nearest_atoms_from_the_guest_by_charge_Å": {"+1": [["O", 1.21, 1.08, 1.16], ["O", -1.2, -1.09, -1.15], ["Cu", -1.99, 1.97, -0.01], ["Cu", 1.99, -1.98, 0.01], ["Cu", 0.01, 1.97, -2.0], ["Cu", -0.01, -1.98, 2.01], ["Cu", 2.0, -0.01, -1.99], ["Cu", -2.0, -0.01, 2.0], ["Cu", 0.04, 2.13, 2.1], ["Cu", -0.04, -2.14, -2.1], ["Cu", 2.18, 2.11, -0.01], ["Cu", -2.18, -2.12, 0.02], ["Cu", -2.22, 0.0, -2.2], ["Cu", 2.23, -0.02, 2.2], ["O", -1.0, 3.14, -1.01], ["O", 1.01, -3.16, 1.02]], "0, not settled": [["O", 1.21, 1.19, 1.16], ["O", -1.21, -1.19, -1.16], ["Cu", 1.97, -1.94, 0.0], ["Cu", -1.97, 1.94, 0.0], ["Cu", 0.0, -1.95, 1.98], ["Cu", -1.96, 0.0, 1.98], ["Cu", 1.96, 0.01, -1.98], ["Cu", 0.0, 1.95, -1.99], ["Cu", -0.02, -2.18, -2.13], ["Cu", 0.02, 2.18, 2.13], ["Cu", 2.19, 0.03, 2.17], ["Cu", -2.19, -0.03, -2.17], ["Cu", 2.2, 2.17, -0.02], ["Cu", -2.21, -2.17, 0.02], ["O", 1.0, -3.14, 1.0], ["O", -1.0, 3.14, -1.0]], "-1": [["O", 1.22, 1.2, 1.18], ["O", -1.22, -1.2, -1.17], ["Cu", -1.98, 1.93, 0.0], ["Cu", 1.97, -1.94, 0.0], ["Cu", 1.97, 0.01, -1.98], ["Cu", -1.97, -0.01, 1.99], ["Cu", 0.0, 1.96, -2.01], ["Cu", 0.0, -1.96, 2.01], ["Cu", -0.02, 2.15, 2.11], ["Cu", 0.03, -2.15, -2.11], ["Cu", -2.17, 0.01, -2.15], ["Cu", 2.17, -0.01, 2.15], ["Cu", 2.18, 2.15, -0.04], ["Cu", -2.18, -2.15, 0.04], ["O", -1.01, 3.15, -1.02], ["O", 1.01, -3.15, 1.02]]}}}, "notes": {"on all the methods": ["Charges from +4 to −2 were calculated, in a supercell of 54 atoms whose images lie 9.5 Å apart. There, at one mean-value k-point, away from Γ, VASP relaxed 46 defect structures with PBEsol, and then, with r²SCAN, the best at each charge that the defect held. A relaxation stops, often at its first step in the second functional, once it is predicted to gain under 4 meV more in the first or 8 meV in the second (16 after its first step), and that gain is counted. One that runs out of steps may have up to 50 meV left. The size correction (after Kumagai and Oba) uses a static permittivity of 9.2. Of the structures in PBEsol, 24 began from random distortions, at charges of +1, 0, −1 and −2. Where PBEsol left other forms near the best there, the lowest few were relaxed in r²SCAN too. That stage found no clearly lower state that is counted.", "Only the nearest neighbours are listed, so longer bonds may be left out.", "Every value leaves out spin–orbit coupling, which in r²SCAN narrows the host's gap by 0.09 eV (11%).", "The host was relaxed with its symmetry kept. On a coarser k-mesh that both codes took, VASP's gap with the supercell's PAW files differs from our DFT code's in HSE06 by +0.007 eV (+0.4%), and in DD-RSH-CAM by +0.018 eV (+0.8%).", "DD-RSH-CAM's share of exact exchange comes from the electronic permittivity in r²SCAN, and wasn't made self-consistent. Fitted to the screening in the random-phase approximation on r²SCAN's bands, its inverse range is 1.37 Å⁻¹.", "The search can still miss a lower structure. In 91 settled defects of a random sample, twelve further random starting structures at each charge that they held lowered the least energy at some Fermi level by over 0.1 eV in 11, in r²SCAN's first supercell. The median of those falls was 0.4 eV (17% of the gap), and the largest 1.9 eV. Counting unstable charges too, 27 of 424 states fell by over 0.1 eV. This record's values include no such further random structures.", "To scale any error here, 0.1 eV is 4.9% of this crystal's gap in HSE06. The tests and other runs of ours that the methods' notes cite mostly used earlier builds of the programs."], "on r²SCAN": ["Aligned by the mean electrostatic potential, HSE06's valence-band top lies 0.82 eV below r²SCAN's, and its conduction-band bottom 0.42 eV above r²SCAN's, whose gap is 0.79 eV with the supercell's settings. Unless it is said below, a deep level stays put while those edges move, so its depth changes by that edge's shift.", "With r²SCAN, VASP also relaxed the states that are stable or nearly so in a larger supercell, of 120 atoms whose images lie 12.7 Å apart, and corrected them likewise. That changed their energies by +0.08 eV at +1, +0.06 eV at 0 and +0.01 eV at −1. The results include those changes, while the structures and the relaxation that follows a capture are the first cell's. Any other charge takes the change of the nearest one that was repeated. Counting from the valence-band top, the first cell alone gave (+1/0) at 0.84 eV; (0/−1) at 1.70 eV.", "At a charge of +1, with one unpaired electron and 52% of the atoms' spin on one Rh, it has 2 O at 1.99 Å, where Cu had 2 O at 1.84 Å. At a charge of 0, it has 2 O at 2.06 Å, where Cu had 2 O at 1.84 Å. At a charge of −1, with one unpaired electron and 30% of the atoms' spin on one Rh, it has 2 O at 2.07 Å, where Cu had 2 O at 1.84 Å.", "These energies put the crystal 34 meV per atom above its competing phases of other formulas, so it is taken as level with them, which narrows the chemical potentials' range or fixes them.", "At a charge of +1 the defect can capture an electron from the conduction-band bottom, which frees 1.21 eV. The atoms then move, by 1.9 amu^½ Å in mass-weighted distance, and give 0.09 eV to phonons, so the emission peaks at 1.13 eV. Of that relaxation, 0.02 eV is the correction for the cell's size, mostly for the ions' polarisation beyond it. The motion and its forces are only those within the cell. They relax too little within the cell for the phonons' energy to be told from noise, but by a classical estimate the band is 0.16 eV wide at half its height at 300 K. As it came, that energy is 54 meV, for a Huang–Rhys factor of 1.6, which is only for information. The two states' parabolas cross 3.7 eV up, which is the classical barrier to capture without light. Any error in HSE06's gap passes into these energies. This isn't the light of a transition within Rh's own d or f shells, which wasn't calculated. With so little relaxation the barrier can't be told from noise either. In our tests of an earlier version of this method in GaN, emission peaks were 0.15 to 0.9 eV too low, or 4 to 26% of its gap.", "Where Rh has a partly filled d or f shell, its levels are less sure, since r²SCAN misplaces such a shell. The spin isn't settled, since in the first supercell, with two unpaired electrons the charge of 0 lies only about 0.12 eV higher than with none.", "O₂ is taken as no richer than at 1000 K and 1 bar, and all else is at 0 K.", "At a charge of +2 and −2, where it isn't stable, the last carriers may be the band's own, which only so small a cell holds near the defect. The level (0/−1) lies inside r²SCAN's own conduction band, and would leave the gap if it moved with that edge to HSE06's.", "The chemical potentials rest on energies at 0 K in r²SCAN, by our DFT code, of the elements, the host and any competing phases, each relaxed within its symmetry and searched for lower magnetic states in small cells. Those phases were picked from lists of known and predicted crystals by earlier calculations and learned potentials' estimates, so one may have been missed. Unmeasured cells that seem to be only the host with a little of the guest weren't counted."], "on HSE06": ["Our DFT code then relaxed the perfect cell and seven of the defect's structures in HSE06, on the same lattice. The perfect cell's atoms moved by up to 0.01 Å, which gained 0.01 eV, and the defect's structures were given the same moves beforehand. The valence-band top is the perfect cell's highest level, moved by HSE06's step from its k-point to the true top, and the gap of 2.0 eV is HSE06's by our DFT code.", "At each structure's end our DFT code searched for a lower electronic state, with the net spin free. The atoms were held in that search, so it can miss a state that is lower only once they have moved. For the states that count it found none more than 0.03 eV lower.", "With r²SCAN, VASP also relaxed the states that are stable or nearly so in a larger supercell, of 120 atoms whose images lie 12.7 Å apart, and corrected them likewise. That changed their energies by +0.08 eV at +1, +0.06 eV at 0 and +0.01 eV at −1. HSE06 wasn't run in that cell, and its energies at those charges are given the same changes. Any other charge takes the change of the nearest one that was repeated.", "As the Fermi level rises through the gap, the defect's charge goes from +1 to 0, then −1. (+1/0) lies 0.43 eV above the valence-band top and 1.60 eV below the conduction-band bottom. (0/−1) lies 1.52 eV above the valence-band top and 0.51 eV below the conduction-band bottom.", "Counting from the valence-band top, the study from r²SCAN's energies, in the same gap, has (+1/0) at 0.82 eV; (0/−1) at 1.65 eV.", "At a charge of +1, with one unpaired electron and 61% of the atoms' spin on one Rh, it has 2 O at 1.96 Å, where Cu had 2 O at 1.84 Å. At a charge of 0, it has 2 O at 2.02 Å, where Cu had 2 O at 1.84 Å. At a charge of −1, with one unpaired electron and 32% of the atoms' spin on one Rh, it has 2 O at 2.06 Å, where Cu had 2 O at 1.84 Å.", "In HSE06 some of the charge is in a band at a charge of +2, so that state is left out.", "The defect's own relaxation in HSE06 gained 0.05 eV at +1, 0.04 eV at 0, 0.03 eV at −1 and 0.04 eV at −2.", "At a charge of −1 the defect can capture a hole from the valence-band top, which frees 1.52 eV. The atoms then move, by 1.2 amu^½ Å in mass-weighted distance, and give 0.10 eV to phonons, so the emission peaks at 1.42 eV. Of that relaxation, 0.02 eV is the correction for the cell's size, mostly for the ions' polarisation beyond it. The motion and its forces are only those within the cell. They relax too little within the cell for the phonons' energy to be told from noise, but by a classical estimate the band is 0.17 eV wide at half its height at 300 K. As it came, that energy is 56 meV, for a Huang–Rhys factor of 1.7, which is only for information. The two states' parabolas cross 5.2 eV up, which is the classical barrier to capture without light. Any error in HSE06's gap passes into these energies. This isn't the light of a transition within Rh's own d or f shells, which wasn't calculated. With so little relaxation the barrier can't be told from noise either. This hybrid's light, as it's calculated here, wasn't checked against measurement.", "Where Rh has a partly filled d or f shell, its levels are less sure, since its starting structures and spins come from semilocal functionals, and a hybrid too can misplace such a shell."], "on DD-RSH-CAM": ["Our DFT code then relaxed the perfect cell and seven of the defect's structures in DD-RSH-CAM, on the same lattice. The perfect cell's atoms moved by up to 0.01 Å, which gained 0.01 eV, and the defect's structures were given the same moves beforehand. The valence-band top is the perfect cell's highest level, moved by DD-RSH-CAM's step from its k-point to the true top, and the gap of 2.3 eV is DD-RSH-CAM's by our DFT code. DD-RSH-CAM's share of exact exchange falls from 100% at short range to 12% at long range, which is the inverse of the crystal's electronic permittivity, and is half way between at 0.3 Å. In our tests DD-RSH-CAM gives Cu₂O its measured gap, but makes those of CuCl, CuBr and CuI 0.5 to 0.8 eV too wide.", "A charge of +2 isn't counted, since its last carriers may belong to the host, and stay near the defect only in so small a cell. But it may be a real state of the defect.", "At each structure's end our DFT code searched for a lower electronic state, with the net spin held, since that search didn't finish in the perfect cell. The atoms were held in that search, so it can miss a state that is lower only once they have moved. For the states that count it found none more than 0.03 eV lower.", "With r²SCAN, VASP also relaxed the states that are stable or nearly so in a larger supercell, of 120 atoms whose images lie 12.7 Å apart, and corrected them likewise. That changed their energies by +0.08 eV at +1, +0.06 eV at 0 and +0.01 eV at −1. DD-RSH-CAM wasn't run in that cell, and its energies at those charges are given the same changes. Any other charge takes the change of the nearest one that was repeated.", "As the Fermi level rises through the gap, the defect's charge seems to go from +2 to +1, then 0, then −1. (+2/+1) isn't settled, and came out 1.40 eV above the valence-band top and 0.94 eV below the conduction-band bottom. (+1/0) isn't settled, and came out 1.44 eV above the valence-band top and 0.90 eV below the conduction-band bottom. (0/−1) isn't settled, and came out 2.15 eV above the valence-band top and 0.20 eV below the conduction-band bottom.", "Counting from the valence-band top, the study from r²SCAN's energies, in HSE06's gap of 2.0 eV, has (+1/0) at 0.82 eV; (0/−1) at 1.65 eV. That puts (+1/0) 1.21 eV and (0/−1) 0.39 eV below HSE06's conduction-band bottom.", "At a charge of +2, with two unpaired electrons, it has 2 O at 2.03 Å, where Cu had 2 O at 1.84 Å. At a charge of +1, with three unpaired electrons, it has 2 O at 1.99 Å, where Cu had 2 O at 1.84 Å. At a charge of 0, with two unpaired electrons, it has 2 O at 1.99 Å, where Cu had 2 O at 1.84 Å. At a charge of −1, with one unpaired electron, it has 2 O at 2.05 Å, where Cu had 2 O at 1.84 Å.", "The defect's own relaxation in DD-RSH-CAM gained 0.29 eV at +2, 0.14 eV at +1, 0.10 eV at 0, 0.07 eV at −1 and 0.08 eV at −2.", "The following capture's numbers are only for information, and aren't settled, since one of its two states isn't counted as stable. At a charge of +1 the defect can capture a hole from the valence-band top, which frees 1.40 eV. The atoms then move, by 3.2 amu^½ Å in mass-weighted distance, and give 0.23 eV to phonons, so the emission peaks at 1.17 eV. By the forces that set off that motion, the phonons' mean energy is 32 meV, and so the Huang–Rhys factor is 7.2. That makes the band 0.20 eV wide at half its height in the cold, and 0.27 eV at 300 K. The two states' parabolas cross 1.5 eV up, which is the classical barrier to capture without light. Any error in DD-RSH-CAM's gap passes into these energies.", "Where Rh has a partly filled d or f shell, its levels are less sure, since its starting structures and spins come from semilocal functionals, and a hybrid too can misplace such a shell. "]}, "run_times": ["HSE06 single point, with a search for lower states, in our DFT code, 2 runs (54 atoms): 138 to 329 s each on 8 vCPUs (AMD EPYC).", "HSE06 relaxation, with a search for lower states, in our DFT code, 8 runs (54 atoms): 165 to 8,302 s each on 8 vCPUs (AMD EPYC, Intel Xeon).", "HSE06 band edges of the host in our DFT code (6 atoms): 7 s on 16 vCPUs (AMD EPYC).", "DD-RSH-CAM single point, with a search for lower states, in our DFT code, 2 runs (54 atoms): 1,956 to 2,139 s each on 8 vCPUs (AMD EPYC).", "DD-RSH-CAM relaxation, with a search for lower states, in our DFT code, 8 runs (54 atoms): 234 to 11,657 s each on 8 vCPUs (AMD EPYC, Intel Xeon).", "DD-RSH-CAM band edges of the host in our DFT code (6 atoms): 8 s on 16 vCPUs (AMD EPYC).", "HSE06 single point of a reference in our DFT code, 2 runs (1 atoms): 18 to 38 s each on 8 vCPUs (AMD EPYC).", "r²SCAN single point, with a search for lower states, in our DFT code, 4 runs (54 atoms): 59 to 540 s each on 8 vCPUs (AMD EPYC, Intel Xeon).", "r²SCAN single point of a reference in our DFT code, 2 runs (1 atoms): 3 to 4 s each on 8 vCPUs (AMD EPYC).", "G₀W₀ of the host in our DFT code (6 atoms): 28 s on 16 vCPUs (Intel Xeon).", "G₀W₀ of a doped supercell in our DFT code (54 atoms): 51 s on 16 vCPUs (AMD EPYC)."]}